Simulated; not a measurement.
{"formula": "Ca3RhCu", "space_group": "Pmmn", "property": "plasma frequency and Fermi velocity", "method": {"name": "r²SCAN", "program": "The DFT code and BoltzTraP2 26.3.1", "known_error": "In our tests on 28 metals, its plasma frequencies missed the measured ones by 13% in the median and were mostly too high, most of all in the magnets Fe and FeSn, at 1.7 and 2.6 times the measured."}, "notes": ["BoltzTraP2 interpolated the bands from 2458 irreducible k-points. The sums over the Fermi surface are at 300 K, without spin–orbit coupling. The plasma frequency is Drude's, unscreened. All electrons are taken to have one mean free path λ, which isn't calculated. Correlations that make electrons heavier are left out."], "structure": {"origin_choice": 2, "cell": {"a": 4.247, "b": 9.18, "c": 6.466}, "sites": [["Ca", "2a", 0.25, 0.25, 0.2488], ["Ca", "4e", 0.25, 0.0554, 0.7258], ["Rh", "2b", 0.25, 0.75, 0.4482], ["Cu", "2b", 0.25, 0.75, 0.0688]], "relaxed_in": "r²SCAN", "starting_structure": "a calculated one from the Alexandria database"}, "values": {"plasma_frequency_eV": 3.36, "rms_fermi_velocity_1e5_m_per_s": 5.17, "resistivity_times_mean_free_path_1e-16_ohm_m2": 23.4, "lowest_plasma_frequency_eV": 2.87, "highest_plasma_frequency_eV": 3.96, "resistivity_times_mean_free_path_along_best_axis_1e-16_ohm_m2": 16.9, "resistivity_times_mean_free_path_along_worst_axis_1e-16_ohm_m2": 31.3}, "ground_state": {"method": "r²SCAN", "program": "dft", "energy_above_hull_meV_per_atom": 48, "magnetic_order": "none"}, "notes_on_the_results": {"notes": ["The plasma frequency is 3.96 eV along c, 3.16 along a and 2.87 along b, with a root mean square of 3.36. On their own k-mesh, these sums have 0.41 states per eV and atom at the Fermi level.", "The resistivity times λ is 16.9 × 10⁻¹⁶ Ω m² along c, 26.9 along a and 31.3 along b, with a harmonic mean of 23.4."]}, "run_times": {"this_property": ["r²SCAN single point with band energies, 10 runs (10 atoms, 200 k-points): from 11 s (bands at 69 k-points) to 46 s (bands at 1,229 k-points) on 16 vCPUs (AMD EPYC), summing to 3.8 min.", "BoltzTraP2, band interpolation and Boltzmann transport, 5 runs (10 atoms, 7 bands): from 4 s (69 irreducible k-points) to 45 s (2,458 irreducible k-points) on 4 vCPUs (AMD EPYC), summing to 69 s.", "Together these used 65 vCPU-minutes."]}}